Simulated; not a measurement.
{"formula": "Cs8OI3Br3", "space_group": "R-3m", "property": "relaxed structure and formation energy", "method": {"name": "r²SCAN+rVV10", "program": "dft"}, "notes": ["A learned potential took the relaxation's first steps, and DFT finished it. No distortion of lower symmetry was looked for, except any that an order of spins or orbitals brings, so the crystal may be unstable against one.", "The values with spin–orbit coupling rest on a further run, with no atom moved. All the others leave it out.", "The hull is built from a list of measured and predicted phases of these elements, in the same method. Most of those were relaxed by a learned potential and then loosely by DFT, which in a few left the potential's cell as it was.", "A label such as Cs1 counts that element's sites, in the structure's order.", "The formation energy is relative to bcc Cs, O₂ molecules, solid I₂ and solid Br₂.", "Our list of phases has no other structure of this formula, so none was compared.", "The gap in r²SCAN+rVV10 is typically 20 to 30% too narrow, by our tests."], "values": {"formation_energy_eV_per_atom": -1.734, "energy_above_hull_meV_per_atom": 72, "cohesive_energy_eV_per_atom": 2.93, "band_gap_eV": 2.2, "gap_is_direct": true, "least_direct_gap_eV": 2.2, "density_g_per_cm3": 3.59, "volume_Å3_per_atom": 52.44, "magnetic_order": "none", "formation_energy_with_spin_orbit_eV_per_atom": -1.728, "band_gap_with_spin_orbit_eV": 2.18, "least_direct_gap_with_spin_orbit_eV": 2.18, "dimensions_of_bonding": 3, "is_polar": false, "nearest_neighbours_Å": {"Cs–O": 2.92, "Cs–Br": 3.57, "Cs–I": 3.76}, "neighbours": {"Cs1": "3 Br at 3.57 Å and 3 I at 3.76 Å [CsBr₃I₃ octahedron, angles 85 to 92°]", "Cs2": "1 O at 2.92 Å, 2 Br at 3.65 Å and 2 I at 3.83 Å [CsOBr₂I₂ square pyramid]", "O": "6 Cs at 2.92 Å", "I": "6 Cs (2 at 3.76 and 4 at 3.83 Å)", "Br": "6 Cs (2 at 3.57 and 4 at 3.65 Å)"}, "lowest_mixture_of_other_formulas": [{"formula": "CsBr", "space_group": "Pm-3m", "share_of_atoms": 0.4, "formation_energy_eV_per_atom": -2.06, "structure_is_from": "the Materials Project"}, {"formula": "Cs3OI", "space_group": "P6_3/mmc", "share_of_atoms": 0.333, "formation_energy_eV_per_atom": -1.504, "structure_is_from": "the Materials Project"}, {"formula": "CsI", "space_group": "Pm-3m", "share_of_atoms": 0.267, "formation_energy_eV_per_atom": -1.802, "structure_is_from": "the Materials Project"}], "energy_above_that_mixture_meV_per_atom": 72}, "structure": {"cell": {"a": 10.207, "c": 26.156}, "sites": [["Cs", "6c", 0, 0, 0.2563], ["Cs", "18h", 0.1361, 0.8639, 0.0633], ["O", "3a", 0, 0, 0], ["I", "9d", 0.5, 0, 0.5], ["Br", "9e", 0.5, 0, 0]], "relaxed_in": "r²SCAN+rVV10", "before_relaxation": {"source": "a calculated one from the Alexandria database", "space_group": "R-3m", "cell": {"a": 10.456, "c": 26.612}, "sites": [["Cs", "6c", 0, 0, 0.2558], ["Cs", "18h", 0.1362, 0.8638, 0.0638], ["O", "3a", 0, 0, 0], ["I", "9d", 0.5, 0, 0.5], ["Br", "9e", 0.5, 0, 0]]}}, "notes_on_the_results": {"notes": ["No moments survive from a start with parallel spins.", "The band gap is direct, at Γ."], "on_the_method": {"known_error": "On compounds with a large volume per atom in our tests, it missed measured formation enthalpies by 0.06 eV per atom and volumes by 1.7% on average. Its competing phases and elements may have used any of our builds. Put on one zero, their energies agreed within 0.13 meV per atom in nine of ten, but about one magnetic run in fifty ended in another state."}}, "run_times": {"relaxation_and_ground_state": ["The learned potential PET-MAD, first guess at the structure, which DFT may not use (15 atoms): 13 s on 4 vCPUs (AMD EPYC).", "r²SCAN+rVV10 single point, 2 runs (15 atoms): 20 s (2×2×2 k-mesh) and 50 s (16 k-points, spin-polarised) on 4 vCPUs (Intel Xeon).", "r²SCAN+rVV10 relaxation, 2 runs (15 atoms): 14 s (16 k-points, 5 steps) and 15 s (4×4×4 k-mesh, 2 steps) on 16 vCPUs (Intel Xeon).", "r²SCAN+rVV10 single point with band energies (15 atoms, 16 k-points, bands at 13 k-points): 9 s on 16 vCPUs (Intel Xeon).", "r²SCAN+rVV10 single point with band energies (15 atoms, 16 k-points, bands at 3 k-points): 34 s on 4 vCPUs (Intel Xeon).", "r²SCAN+rVV10+SOC single point with band energies (15 atoms, 2×2×2 k-mesh, bands at 7 k-points): 24 s on 16 vCPUs (AMD EPYC).", "Together these used 24 vCPU-minutes."]}}